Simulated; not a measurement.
{"formula": "C34H22N6O14Zn4", "space_group": "P-1", "property": "spin–orbit splittings at the band edges", "method": {"name": "r²SCAN with spin–orbit coupling", "program": "dft", "known_error": "In our tests on 11 semiconductors with no atom heavier than tellurium, r²SCAN's split-off energies were typically 5% under the measured ones (in Carrier and Wei, arXiv:cond-mat/0403409), while its gaps are usually too narrow, and its spin splittings have had only one test against measurement (Sakano et al., arXiv:1205.3005)."}, "notes": ["The bands, and so the gap, were made self-consistent with spin–orbit coupling, with no atom moved.", "The crystal has an inversion, which with time reversal keeps every level twofold, so no band's spins are split.", "Coordinates of k are in the reciprocal axes of the conventional cell.", "The remaining notes are on the crystal's structure and ground state.", "The gap in r²SCAN+rVV10 is typically 20 to 30% too narrow, by our tests."], "values": {"r²SCAN_gap_without_the_coupling_eV": 3.11, "r²SCAN_gap_with_the_coupling_eV": 3.11, "valence_top_at": "Γ", "conduction_bottom_at": "zone-boundary point k = (0, 0.5, −0.5)", "valence_spin_splitting_meV": 0, "valence_spin_splitting_coefficient_α_eV_Å": 0, "conduction_spin_splitting_meV": 0, "conduction_spin_splitting_coefficient_α_eV_Å": 0}, "structure": {"cell": {"a": 9.001, "b": 8.951, "c": 11.217, "alpha": 102.58, "beta": 112.89, "gamma": 99.58}, "sites": [["Zn", "2i", 0.0169, 0.3292, 0.0069], ["Zn", "2i", 0.156, 0.4304, 0.8177], ["C", "2i", 0.0217, 0.923, 0.5947], ["C", "2i", 0.0176, 0.1617, 0.2178], ["C", "2i", 0.1208, 0.7159, 0.693], ["C", "2i", 0.1395, 0.0993, 0.5032], ["C", "2i", 0.1619, 0.0208, 0.5997], ["C", "2i", 0.1795, 0.7988, 0.2842], ["C", "2i", 0.2667, 0.1911, 0.9653], ["C", "2i", 0.3335, 0.4667, 0.4769], ["C", "2i", 0.3456, 0.9018, 0.3957], ["C", "2i", 0.3756, 0.4873, 0.3738], ["C", "2i", 0.3792, 0.9755, 0.0471], ["C", "2i", 0.3887, 0.0935, 0.9849], ["C", "2i", 0.414, 0.4548, 0.7174], ["C", "2i", 0.4185, 0.8656, 0.5164], ["C", "2i", 0.4285, 0.0375, 0.3802], ["C", "2i", 0.4575, 0.4789, 0.6044], ["C", "2i", 0.4896, 0.8821, 0.0624], ["O", "2i", 0.0939, 0.6914, 0.3065], ["O", "2i", 0.1518, 0.5218, 0.9995], ["O", "2i", 0.1364, 0.8288, 0.1719], ["O", "2i", 0.1947, 0.2039, 0.0424], ["O", "2i", 0.2419, 0.2499, 0.8692], ["O", "2i", 0.2612, 0.4475, 0.6938], ["O", "2i", 0.4773, 0.5565, 0.1781], ["N", "2i", 0.0199, 0.7274, 0.8389], ["N", "2i", 0.0445, 0.8349, 0.6895], ["N", "2i", 0.1064, 0.6502, 0.7826], ["H", "2i", 0.0831, 0.0779, 0.1934], ["H", "2i", 0.1791, 0.6793, 0.6284], ["H", "2i", 0.204, 0.4444, 0.4607], ["H", "2i", 0.2455, 0.1787, 0.5051], ["H", "2i", 0.2669, 0.5489, 0.0712], ["H", "2i", 0.2855, 0.0382, 0.6794], ["H", "2i", 0.2799, 0.4799, 0.2758], ["H", "2i", 0.2829, 0.9556, 0.0813], ["H", "2i", 0.3542, 0.7604, 0.5279], ["H", "2i", 0.3726, 0.0676, 0.2873], ["H", "2i", 0.4824, 0.7884, 0.109]], "relaxed_in": "r²SCAN+rVV10", "starting_structure": "a measured one from the Crystallography Open Database"}, "ground_state": {"method": "r²SCAN+rVV10", "program": "dft", "energy_above_hull_meV_per_atom": 201, "magnetic_order": "none"}, "notes_on_the_results": {"notes": ["Without the coupling, neither edge is a threefold level that lies clear of the other bands, so no split-off energy is given."]}, "run_times": {"this_property": ["r²SCAN single point, 2 runs (80 atoms): 10 s (12 k-points) and 27 s (60 k-points) on 16 vCPUs (AMD EPYC).", "r²SCAN single point with band energies, 2 runs (80 atoms, 12 k-points): 18 s (bands at 29 k-points) and 33 s (bands at 67 k-points) on 16 vCPUs (AMD EPYC).", "r²SCAN+SOC single point with band energies (80 atoms, 12 k-points, with a search for the band edges over many further k-points): 53 s on 16 vCPUs (AMD EPYC).", "Together these used 38 vCPU-minutes."]}}